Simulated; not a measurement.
{"formula": "Mg5Ni6Ga", "space_group": "Immm", "property": "electric field gradients and quadrupole couplings", "method": {"name": "r²SCAN", "program": "dft", "known_error": "In our tests on 74 crystals, none a known magnet or with a U, 83 quadrupole couplings lay typically 10% from the measured ones, but small ones can be far off, and in four salts with nearly degenerate d orbitals Fe's Mössbauer splittings were mostly 1.6 to 3 times too large."}, "notes": ["The gradients are for atoms at rest. Vzz is the tensor's principal value of largest size. A coupling is the size of eQVzz/h, for the isotope's tabulated quadrupole moment Q (Stone, IAEA, INDC(NDS)-0833, 2021). A site's number counts its element's sites in the structure's order.", "The gradients are those of the magnetic state, whose order, uneven filling of the orbitals or slight distortion can give a site a gradient or an asymmetry that the structure's symmetry forbids. Where it makes a site's atoms differ, the largest is given. An NQR line leaves out the hyperfine field of that order, which would split it."], "caution": "Some of these results are doubtful; see the notes after them.", "values": {"sites": {"Mg1": {"Vzz_1e21_V_per_m2": -0.39, "asymmetry": 0.77, "isotope": "25Mg", "quadrupole_coupling_size_MHz": 1.88, "highest_NQR_line_MHz": 0.515}, "Mg2": {"Vzz_1e21_V_per_m2": 0.21, "asymmetry": 0.49, "isotope": "25Mg", "quadrupole_coupling_size_MHz": 1.0, "highest_NQR_line_MHz": 0.289}, "Mg3": {"Vzz_1e21_V_per_m2": 0.08, "asymmetry": 0.29, "isotope": "25Mg", "quadrupole_coupling_size_MHz": 0.363, "highest_NQR_line_MHz": 0.107}, "Ni1": {"Vzz_1e21_V_per_m2": null}, "Ni2": {"Vzz_1e21_V_per_m2": null}, "Ga": {"Vzz_1e21_V_per_m2": -0.61, "asymmetry": 0.08, "Vzz_axis": "along c", "isotope": "69Ga", "quadrupole_coupling_size_MHz": 2.54, "highest_NQR_line_MHz": 1.27}}}, "structure": {"cell": {"a": 4.228, "b": 5.986, "c": 12.669}, "sites": [["Mg", "2a", 0, 0, 0], ["Mg", "4i", 0, 0, 0.3266], ["Mg", "4j", 0.5, 0, 0.1644], ["Ni", "4h", 0, 0.2288, 0.5], ["Ni", "8l", 0, 0.2615, 0.16], ["Ga", "2d", 0.5, 0, 0.5]], "relaxed_in": "r²SCAN", "starting_structure": "a calculated one from the Alexandria database"}, "ground_state": {"method": "r²SCAN", "program": "dft", "energy_above_hull_meV_per_atom": 68, "magnetic_order": "ferromagnetic"}, "notes_on_the_results": {"notes": ["In 10²¹ V/m², Vzz comes out as −0.19 (asymmetry 0.69) at Ni1 and −0.25 (asymmetry 0.97) at Ni2. That isn't given as a value, since it changes much with the k-points.", "At Ga, a coarser mesh of k-points changes the gradient by 10%.", "By Löwdin's projections, Ga's p orbital along the axis of Vzz holds 1.07 electrons, and the two across it 1.05 each on average. These counts move charge from anions to cations, so they compare only between sites with like neighbours, and to about 0.03 electron. In our tests an imbalance of under 0.2 electron followed the gradient poorly.", "At Mg1, Mg2 and Mg3, a coarser mesh of k-points may change the gradient by up to a quarter, or by 0.04 × 10²¹ V/m² where it is small.", "Where the asymmetry is near 1, Vzz's sign and axis say little.", "The remaining notes are on the crystal's structure and ground state.", "The crystal's relaxation began in space group C2/m with 12 atoms in the primitive cell, and ended within 0.03 Å of the higher symmetry of space group Immm.", "DFT often gives a metal weak moments that the real one lacks, so this one's may not be real."]}, "run_times": {"this_property": ["r²SCAN single point with electric field gradients, 2 runs (12 atoms, spin-polarised): 35 s (540 k-points) and 3.0 min (1,125 k-points) on 16 vCPUs.", "r²SCAN single point (12 atoms, 540 k-points, spin-polarised): 38 s on 16 vCPUs (AMD EPYC).", "Together these used 68 vCPU-minutes."]}}